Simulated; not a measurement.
{"formula": "Zn2V2O7", "space_group": "P-1", "property": "effective masses", "method": {"name": "r²SCAN without spin–orbit coupling or phonons, as the bare bands' conductivity masses, averaged over each edge's carriers at 300 K", "program": "The DFT code and BoltzTraP2 26.3.1"}, "notes": ["A carrier's mass is the harmonic mean over directions.", "The distance to the next band is the least at one k-point, among the states within 0.1 eV of the edge.", "Coordinates of k are in the reciprocal axes of the conventional cell.", "The remaining notes are on the crystal's structure and ground state.", "In our tests on thirteen oxides of pentavalent V, the gap in r²SCAN was from 13% narrower than the measured one to 30% wider, and more often wider."], "caution": "Some of these results are doubtful; see the notes after them.", "structure": {"cell": {"a": 5.09, "b": 5.434, "c": 10.569, "alpha": 102.1, "beta": 100.43, "gamma": 102.3}, "sites": [["Zn", "2i", 0.0377, 0.2878, 0.0758], ["Zn", "2i", 0.3825, 0.2363, 0.392], ["V", "2i", 0.012, 0.3942, 0.631], ["V", "2i", 0.4277, 0.1791, 0.8567], ["O", "2i", 0.1232, 0.3843, 0.2728], ["O", "2i", 0.206, 0.8994, 0.4276], ["O", "2i", 0.2167, 0.0703, 0.9535], ["O", "2i", 0.2451, 0.4819, 0.5284], ["O", "2i", 0.2629, 0.6189, 0.0471], ["O", "2i", 0.2593, 0.354, 0.7599], ["O", "2i", 0.4796, 0.9266, 0.7567]], "relaxed_in": "r²SCAN", "starting_structure": "a guess, made by putting other elements into another crystal's structure, and relaxing or resizing it with learned potentials"}, "values": {"electron_mass_mₑ": 6.6, "electron_masses_by_direction_mₑ": {"at 29° from a": 4.1, "at 44° from c": 7.0, "at 20° from the normal to the ac plane": 14}, "electron_density_of_states_mass_mₑ": 9.1, "effective_density_of_conduction_states_at_300_K_per_cm3": 6.9e+20, "conduction_bottom_at": "near k = (0.08, 0.43, −0.23)", "distance_to_the_next_conduction_band_eV": 0.01, "hole_mass_mₑ": 3.8, "hole_masses_by_direction_mₑ": {"at 14° from a": 1.9, "along b": 4.0, "at 2° from the normal to the ab plane": 48}, "hole_density_of_states_mass_mₑ": 5.2, "effective_density_of_valence_states_at_300_K_per_cm3": 3e+20, "valence_top_at": "near k = (0.5, 0.05, −0.21)", "distance_to_the_next_valence_band_eV": 0.22}, "ground_state": {"method": "r²SCAN", "program": "dft", "energy_above_hull_meV_per_atom": 13, "magnetic_order": "none"}, "notes_on_the_results": {"notes": ["HSE06 puts the conduction bottom at zone-boundary point k = (0, 0.5, −0.5), so the electrons' masses may differ from these.", "HSE06 puts the valence top at zone-boundary point k = (0.5, 0, −0.5), so the holes' masses may differ from these.", "The remaining notes are on the crystal's structure and ground state.", "The crystal lies 13 meV per atom above another structure of this formula, one from the Materials Project in space group C2/c."], "on_the_method": {"known_error": "We have no test on bands as narrow as its electrons' and holes', whose masses depend strongly on the functional, and whose real carriers often hop as small polarons."}}, "run_times": {"this_property": ["r²SCAN single point with band energies, 5 runs (22 atoms, 40 k-points): from 8 s (bands at 34 k-points) to 23 s (bands at 320 k-points) on 16 vCPUs, summing to 77 s.", "r²SCAN single point with band energies (22 atoms, 40 k-points, bands at 2 k-points): 11 s on 4 vCPUs (AMD EPYC).", "BoltzTraP2, band interpolation and Boltzmann transport (22 atoms, 8 bands, 400 irreducible k-points): 8 s on 4 vCPUs (Intel Xeon).", "Together these used 22 vCPU-minutes."]}}